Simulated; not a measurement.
{"formula": "BaSi(AsO4)2", "space_group": "C2/m", "property": "elastic stiffness", "method": {"name": "r²SCAN, from the stresses under strains of about 1% with the atoms relaxed, at 0 K", "program": "dft", "known_error": "In our tests of r²SCAN on semiconductors and insulators without moments, the bulk modulus was typically 6% from the measured one (167 crystals), and the shear modulus 4%, mostly too high (57)."}, "notes": ["The constants are the independent ones, in Voigt's notation, with x along a and y in the plane of a and b.", "The first three moduli are a polycrystal's, as Hill's means of Reuss's and Voigt's bounds, and they give the sound speeds and the Debye temperature. The hydrostatic bulk modulus is a single crystal's, in the limit of zero pressure. The minimum conductivity is Cahill's estimate of what vibrations alone would carry in the same solid fully disordered, at high temperature, and isn't the crystal's.", "An elastically stable crystal can still have unstable vibrations.", "The remaining notes are on the crystal's structure and ground state.", "The gap in r²SCAN is typically 20 to 30% too narrow, by our tests."], "structure": {"cell": {"a": 8.02, "b": 5.197, "c": 7.739, "beta": 94.76}, "sites": [["Ba", "2a", 0, 0, 0], ["Si", "2c", 0, 0, 0.5], ["As", "4i", 0.3687, 0, 0.6878], ["O", "4i", 0.2176, 0, 0.5252], ["O", "4i", 0.3178, 0, 0.8915], ["O", "8j", -0.0062, 0.2377, 0.668]], "relaxed_in": "r²SCAN", "starting_structure": "a calculated one from the Open Quantum Materials Database"}, "values": {"bulk_modulus_GPa": 75.9, "shear_modulus_GPa": 52.9, "young_modulus_GPa": 129, "poisson_ratio": 0.22, "elastically_stable": true, "elastic_constants_GPa": {"C11": 122, "C12": 66.5, "C13": 27.9, "C22": 260, "C23": 39.6, "C33": 123, "C44": 48.2, "C55": 49.6, "C66": 56.3, "C15": -22.0, "C25": -13.0, "C35": -17.0, "C46": -8.2}, "density_g_per_cm3": 4.58, "hydrostatic_bulk_modulus_GPa": 65.9, "bulk_modulus_bounds_GPa": [65.9, 85.9], "shear_modulus_bounds_GPa": [50.1, 55.6], "universal_anisotropy_index": 0.85, "bulk_over_shear_modulus": 1.44, "young_moduli_along_x_y_z_GPa": [96.5, 219, 111], "linear_compressibilities_along_x_y_z_per_TPa": [6.95, 1.3, 6.94], "longitudinal_sound_speed_km_per_s": 5.65, "transverse_sound_speed_km_per_s": 3.4, "mean_sound_speed_km_per_s": 3.76, "debye_temperature_K": 471, "minimum_lattice_thermal_conductivity_W_per_m_K": 1.2}, "ground_state": {"method": "r²SCAN", "program": "dft", "energy_above_hull_meV_per_atom": 42, "magnetic_order": "none"}, "run_times": {"this_property": ["r²SCAN relaxation in a fixed cell for the elastic constants, 9 runs (12 atoms, 128 k-points): from 6 s (2 steps) to 19 s (5 steps) on 16 vCPUs (AMD EPYC), summing to 2.0 min."]}}